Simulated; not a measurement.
{"formula": "Mg30ZnNiO32", "space_group": "P4/mmm", "property": "Bader charges", "method": {"name": "r²SCAN+U (U = 2.4 eV on Ni), with Bader's analysis of the density", "program": "our DFT code", "known_error": "In our tests on over 100 crystals, our DFT code's and VASP's mean charges of an element differed by 0.01 e in the median, and by about 0.3 e at most, in perchlorates, where our DFT code's match a calculation with all the electrons."}, "notes": ["Sites are numbered by element in the order of the structure's list, and are given only where an element's atoms differ by 0.05 e or more.", "A Bader charge is not an oxidation state: in a salt it's usually smaller, and in an alloy it also counts how the atoms share the space.", "Our own script averages the atoms' charges, and gives any maximum of the density on a bond between two like atoms of a non-metal or metalloid to those atoms.", "The remaining notes are on the crystal's structure and ground state.", "In our tests on oxides of divalent Mn or Ni, the gap in r²SCAN with a U was mostly too narrow, by up to 1.8 eV.", "r²SCAN+U can choose the wrong magnetic order, or give one to a crystal that really has none."], "caution": "The crystal's structure or ground state is in some doubt; see the notes after the results.", "structure": {"cell": {"a": 8.41, "c": 8.413}, "sites": [["Mg", "1a", 0, 0, 0], ["Mg", "1b", 0, 0, 0.5], ["Mg", "2e", 0, 0.5, 0.5], ["Mg", "2f", 0, 0.5, 0], ["Mg", "4j", 0.2502, 0.2502, 0], ["Mg", "4k", 0.2506, 0.2506, 0.5], ["Mg", "8s", 0.2502, 0, 0.2501], ["Mg", "8t", 0.2507, 0.5, 0.2505], ["Zn", "1c", 0.5, 0.5, 0], ["Ni", "1d", 0.5, 0.5, 0.5], ["O", "2g", 0, 0, 0.2501], ["O", "2h", 0.5, 0.5, 0.2517], ["O", "4i", 0, 0.5, 0.2503], ["O", "4l", 0.2499, 0, 0], ["O", "4m", 0.2501, 0, 0.5], ["O", "4n", 0.2475, 0.5, 0], ["O", "4o", 0.2487, 0.5, 0.5], ["O", "8r", 0.2504, 0.2504, 0.25]], "relaxed_in": "r²SCAN+U (U = 2.4 eV on Ni)", "starting_structure": "a calculated one from the Materials Project"}, "values": {"mean_charges_e": {"Mg": 1.74, "Zn": 1.3, "Ni": 1.25, "O": -1.71}, "charges_of_unlike_sites_e": {"O1": -1.74, "O2": -1.6, "O3": -1.74, "O4": -1.74, "O5": -1.74, "O6": -1.67, "O7": -1.66, "O8": -1.74}, "mean_basin_volumes_Å3": {"Mg": 4.4, "Zn": 8.4, "Ni": 8.7, "O": 13.9}}, "ground_state": {"method": "r²SCAN+U", "program": "our DFT code", "energy_above_hull_meV_per_atom": 3, "magnetic_order": "ferromagnetic", "kind_of_order_is_decided_in_this_method": false}, "notes_on_the_results": {"notes": ["The remaining notes are on the crystal's structure and ground state.", "The magnetic order is undecided, since the lowest states are too close to rank with confidence. The spins lie 8.4 Å or more apart and hardly couple, so they would be paramagnetic at all but the lowest temperatures."]}, "run_times": {"this_property": ["Our DFT code, r²SCAN+U single point with Bader charges (64 atoms, 96 k-points, spin-polarised): 92 s on 16 vCPUs (Intel Xeon)."]}}